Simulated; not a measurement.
{"property": "core-level binding energies and their shifts (XPS)", "surface": "bare β-Ga₂O₃(010)", "species": "HfCl4 (hafnium tetrachloride), adsorbed whole. Its Hf is bonded to 2 O of the surface; 1 of its Cl is bonded to 1 Ga of the surface; 1 of its Cl is bonded to 2 Ga of the surface. Within the slab 1 Ga–O bond opened.", "structure_from": "r²SCAN+rVV10 in our DFT code relaxed it, after a search with a learned potential. It's the lowest structure found in which the adsorbate stays whole, but the search also met a lower product of a reaction. In that functional it lies at -3.89 eV from the clean slab and the free adsorbate.", "series": ["Core levels after adsorption of compounds of Hf on bare β-Ga₂O₃(010), changing the ligands", "Core levels after adsorption of the compounds MCl4 on bare β-Ga₂O₃(010), changing the central atom M", "Core levels after adsorption of HfCl4 on bare oxides, changing the oxide", "Core levels after adsorption of HfCl4 on β-Ga₂O₃(010), changing how the surface is ended"], "slab": "The slab was cut from the bulk crystal, with 6 planes, of which the lowest 2 are held. Its back is bare and relaxed. Here its cell has 48 Ga, 72 O, Hf and 4 Cl in all, on 1.37 nm², which makes 0.73 of the added species per nm². The clean face is metastable, as a rearranged form of a slab of 120 atoms lies about 1.2 eV lower in r²SCAN+rVV10.", "definition": "A binding energy is the energy that takes one electron out of that atom's core shell, with the other electrons relaxed and the nuclei held, as in the main line of an X-ray photoelectron spectrum (XPS). It counts from the clean face's vacuum level, with the substrate's own lines held where they are on the clean face, as spectra are aligned in practice. A measured spectrum counts from the sample's Fermi level, and so lies several eV lower, so it's the distances between the lines here, the substrate's included, that compare with one. A shift is this line less the other, so that a positive one is a higher binding energy. Its initial-state part is the change in the depth of the shell's Kohn–Sham level without a hole, and its final-state part is the rest, which is negative where the hole is better screened. Satellites, multiplets and vibrations are left out.", "method": "Plane-wave PAW DFT in VASP 6.6.1, in r²SCAN, HSE06 and PBEsol, all on that one structure, with a cutoff of 450 eV, real-space projectors, Gaussian smearing of 0.05 eV, the Γ point, and the Coulomb kernel cut off across the vacuum. The PAW files are Ga_d, O, Hf_sv_GW and Cl_GW. Each energy is the difference of two self-consistent total energies, with and without the hole (ΔSCF). The hole is spherical and has no spin, and the rest of the core is frozen. The runs have no spin. The electron leaves the slab. Our own classical correction turns the thin slab, with a hole in every cell, into a thick solid with one hole. It treats the hole as a charge in a layered dielectric (after Komsa and Pasquarello, Phys. Rev. Lett. 110, 095505, 2013), whose permittivity is the slab's own answer to a field in r²SCAN. With a hole the bands' fillings are held, with few or no empty bands, so VASP's warnings of too few bands and of their order are expected. The energy is minimised until a step gains under 3 meV, or for at most 16 steps (twice, if those still gain over 30), in PBEsol from the ground state's orbitals, and then in each other functional from the last one's. That aims at the state which grows out of the ground state, though where the hole pulls an empty level down, electrons can drift into it. Charges are Bader's, from critic2, and count the hole's own. They're only a rough guide to a shift, since a hole makes its atom's basin swell, and the border between two atoms of one element moves easily. So a species' gain of Bader electrons overstates what the hole draws from the slab, most of all where its atom is bonded to the surface. A bond here is a distance within about 0.4 Å of the sum of two covalent radii.", "scale": "The calculation gives only differences, so each functional is made to match one measured line of each element, which no shift depends on: Hf 4f7/2 at 14.2 eV from the Fermi level in hafnium (as given by the X-Ray Data Booklet), with HSE06 made to match r²SCAN on HfCl4 gas instead; Cl 2p3/2 at 207.39 eV in HCl gas (as given by Beach, 1985); Ga 2p3/2 at 1116.4 eV from the Fermi level in gallium (as given by the X-Ray Data Booklet), with HSE06 made to match r²SCAN on GaMe3 gas instead; O 1s at 539.9 eV in H2O gas (as given by Ozaki et al., 2016). ", "known_errors": "Our lab check was on OH, water and small molecules on oxides, half of them on TiO₂. r²SCAN missed 14 measured shifts between two lines of one element in one sample by 0.30 eV on average, or 11% of their mean size (HSE06 by 0.31 eV and PBEsol by 0.29 eV), and by 1.1 at most, and had the right sign in 14 of the 14 of 0.2 eV or more. It missed 4 distances between lines of unlike elements by 0.34 eV on average, or 0.16% (HSE06 by 0.26 eV and PBEsol by 0.53 eV), and by 0.5 at most. That met our own marks. It had no case like this one, with such a species on this sort of substrate, so these values' errors may be larger. A transition metal's own line in a compound is less sure: r²SCAN missed 6 measured shifts of Ti, Cr, Fe and Co between gases by 0.45 eV on average, or 18% (HSE06 by 0.30 eV). The scale of Hf and Ga is set in a metallic crystal, and carries over to other materials less well. On such scales r²SCAN's binding energies of gases were off from measurements by -0.1 to +0.1 eV for Sn, -1.2 to -0.3 eV for Ti, -1.1 to -0.3 eV for Cr, +0.3 to +0.4 eV for Fe and +0.2 to +0.9 eV for Co (at most 0.3%), and no other element was tested. A distance between such a line and another element's has that error too, and shifts between like compounds should be surer. On the molecules by which we chose the PAW files, r²SCAN's shifts differed on average from those of all-electron PySCF, whose whole core relaxes, by 0.04 eV for Hf (2%; 3 molecules; 0.25 eV in the final-state part alone), 0.09 eV for Cl (3%; 7 molecules; 0.03 eV in the final-state part alone), 0.04 eV for Ga (2%; 4 molecules; 0.29 eV in the final-state part alone) and 0.03 eV for O (2%; 8 molecules; 0.05 eV in the final-state part alone). In tests on a few insulators and semiconductors, a line moved by 0.03 eV on average and 0.16 at most with the holes twice as far apart, at the same coverage (21 holes, in PBEsol); by 0.03 eV on average and 0.10 at most with a thicker slab (9 holes, in PBEsol); by 0.01 eV on average and 0.08 at most with a finer k-mesh (15 holes, in PBEsol); by 0.03 eV on average and 0.13 at most with a cutoff of 600 eV and exact projectors (9 holes, in r²SCAN). Between our thin slabs of one compound, the distance of the substrate's own lines from each other varies by up to about 0.4 eV (0.7 in SrTiO₃). No shift of a surface species from a free molecule was checked against measurements, and such a one also has the error of the face's vacuum level. The lines are for this coverage, and include the field of the species in the other cells. In three PBEsol tests outside metals, a quarter of the coverage moved a line by 0.14 to 0.37 eV, or 14 to 27% of the species' change to the vacuum level. A line also depends on its structure: bonds 0.02 Å shorter moved one molecule's Hf 4f by 0.22 eV.", "substrate": {"about": "Its own lines are of a hole on one atom near the clean slab's middle, which is only 4 Å under its outermost atoms, moved by their initial-state shifts to the mean of that element's atoms there.", "binding_energy_eV": {"Ga 2p3/2": {"r²SCAN": 1123.11, "HSE06": 1123.21, "PBEsol": 1122.89}, "O 1s": {"r²SCAN": 536.34, "HSE06": 536.29, "PBEsol": 536.42}}, "standard_deviation_of_those_atoms'_levels_in_r²SCAN_eV": {"Ga": 0.11, "O": 0.21}, "electronic_permittivity_in_the_slab's_middle_in_r²SCAN": 3.9, "change_of_the_vacuum_level_from_the_clean_face's_in_r²SCAN_eV": 0.43}, "lines": [{"line": "Hf 4f7/2", "atom": "Hf1", "which_is": "Hf in HfCl4, bonded to 4 Cl, and to 2 O of the surface", "atoms_like_it_with_itself": 1, "bond_lengths_ang": {"Cl": [2.31, 2.36, 2.64, 2.68], "surface O": [2.06, 2.1]}, "height_over_the_clean_face's_outermost_heavy_atom_ang": 1.7, "binding_energy_eV": {"r²SCAN": 23.08, "HSE06": 23.11, "PBEsol": 22.64}, "shifts": [{"from": "free HfCl4's Hf bonded to 4 Cl", "eV": {"r²SCAN": -1.19, "HSE06": -1.16, "PBEsol": -1.25}, "initial-state_part_in_r²SCAN_eV": 0.0, "final-state_part_in_r²SCAN_eV": -1.19}], "in_r²SCAN": {"bader_charge_without_and_with_the_hole_e": [2.46, 2.49], "species'_gain_of_bader_electrons_with_the_hole": 0.4, "correction_for_the_hole's_images_already_included_eV": 2.49}}, {"line": "Cl 2p3/2", "atom": "Cl2", "which_is": "Cl in HfCl4, bonded to Hf, and to 2 Ga of the surface", "atoms_like_it_with_itself": 1, "bond_lengths_ang": {"Hf": [2.64], "surface Ga": [2.42, 2.51]}, "height_over_the_clean_face's_outermost_heavy_atom_ang": 1.5, "binding_energy_eV": {"r²SCAN": 205.73, "HSE06": 205.77, "PBEsol": 205.69}, "shifts": [{"from": "free HfCl4's Cl bonded to Hf", "eV": {"r²SCAN": -0.39, "HSE06": -0.38, "PBEsol": -0.45}, "initial-state_part_in_r²SCAN_eV": 1.09, "final-state_part_in_r²SCAN_eV": -1.48}], "in_r²SCAN": {"bader_charge_without_and_with_the_hole_e": [-0.6, 0.03], "species'_gain_of_bader_electrons_with_the_hole": 0.28, "correction_for_the_hole's_images_already_included_eV": 2.38}}, {"line": "Cl 2p3/2", "atom": "Cl3", "which_is": "Cl in HfCl4, bonded to Hf, and to Ga of the surface", "atoms_like_it_with_itself": 1, "bond_lengths_ang": {"Hf": [2.68], "surface Ga": [2.27]}, "height_over_the_clean_face's_outermost_heavy_atom_ang": 2.1, "binding_energy_eV": {"r²SCAN": 205.29, "HSE06": 205.3, "PBEsol": 205.27}, "shifts": [{"from": "free HfCl4's Cl bonded to Hf", "eV": {"r²SCAN": -0.84, "HSE06": -0.85, "PBEsol": -0.87}, "initial-state_part_in_r²SCAN_eV": 0.4, "final-state_part_in_r²SCAN_eV": -1.24}], "in_r²SCAN": {"bader_charge_without_and_with_the_hole_e": [-0.59, 0.08], "species'_gain_of_bader_electrons_with_the_hole": 0.27, "correction_for_the_hole's_images_already_included_eV": 2.46}}, {"line": "Cl 2p3/2", "atom": "Cl4", "which_is": "Cl in HfCl4, bonded to Hf", "atoms_like_it_with_itself": 1, "bond_lengths_ang": {"Hf": [2.36]}, "height_over_the_clean_face's_outermost_heavy_atom_ang": 4.0, "binding_energy_eV": {"r²SCAN": 204.08, "HSE06": 204.1, "PBEsol": 204.13}, "shifts": [{"from": "free HfCl4's Cl bonded to Hf", "eV": {"r²SCAN": -2.05, "HSE06": -2.05, "PBEsol": -2.01}, "initial-state_part_in_r²SCAN_eV": -0.97, "final-state_part_in_r²SCAN_eV": -1.08}], "in_r²SCAN": {"bader_charge_without_and_with_the_hole_e": [-0.62, 0.09], "species'_gain_of_bader_electrons_with_the_hole": 0.26, "correction_for_the_hole's_images_already_included_eV": 2.69}}, {"line": "Cl 2p3/2", "atom": "Cl5", "which_is": "Cl in HfCl4, bonded to Hf", "atoms_like_it_with_itself": 1, "bond_lengths_ang": {"Hf": [2.31]}, "height_over_the_clean_face's_outermost_heavy_atom_ang": 2.1, "binding_energy_eV": {"r²SCAN": 204.56, "HSE06": 204.56, "PBEsol": 204.57}, "shifts": [{"from": "free HfCl4's Cl bonded to Hf", "eV": {"r²SCAN": -1.57, "HSE06": -1.59, "PBEsol": -1.57}, "initial-state_part_in_r²SCAN_eV": -0.34, "final-state_part_in_r²SCAN_eV": -1.23}], "in_r²SCAN": {"bader_charge_without_and_with_the_hole_e": [-0.56, 0.1], "species'_gain_of_bader_electrons_with_the_hole": 0.19, "correction_for_the_hole's_images_already_included_eV": 2.5}}, {"line": "Ga 2p3/2", "atom": "Ga6", "which_is": "surface Ga bonded to 3 O, and to Cl of the species", "atoms_like_it_with_itself": 1, "bond_lengths_ang": {"O": [1.75, 1.81, 1.86], "species Cl": [2.42]}, "height_over_the_clean_face's_outermost_heavy_atom_ang": -0.2, "binding_energy_eV": {"r²SCAN": 1123.36, "HSE06": 1123.46, "PBEsol": 1123.15}, "shifts": [{"from": "the substrate's own line", "eV": {"r²SCAN": 0.25, "HSE06": 0.25, "PBEsol": 0.26}, "initial-state_part_in_r²SCAN_eV": 0.38, "final-state_part_in_r²SCAN_eV": -0.13}], "in_r²SCAN": {"bader_charge_without_and_with_the_hole_e": [1.82, 2.18], "correction_for_the_hole's_images_already_included_eV": 2.24}}, {"line": "Ga 2p3/2", "atom": "Ga7", "which_is": "surface Ga bonded to 3 O, and to Cl of the species", "atoms_like_it_with_itself": 2, "bond_lengths_ang": {"O": [1.82, 1.84, 1.88], "species Cl": [2.27]}, "height_over_the_clean_face's_outermost_heavy_atom_ang": 0.0, "binding_energy_eV": {"r²SCAN": 1123.84, "HSE06": 1123.96, "PBEsol": 1123.6}, "shifts": [{"from": "the substrate's own line", "eV": {"r²SCAN": 0.73, "HSE06": 0.74, "PBEsol": 0.71}, "initial-state_part_in_r²SCAN_eV": 0.83, "final-state_part_in_r²SCAN_eV": -0.1}], "in_r²SCAN": {"bader_charge_without_and_with_the_hole_e": [1.84, 2.18], "range_of_the_like_atoms'_initial-state_shifts_from_this_one_eV": [0.0, 0.06], "correction_for_the_hole's_images_already_included_eV": 2.29}}, {"line": "O 1s", "atom": "O8", "which_is": "surface O bonded to 2 Ga, and to Hf of the species", "atoms_like_it_with_itself": 1, "bond_lengths_ang": {"Ga": [1.88, 1.9], "species Hf": [2.06]}, "height_over_the_clean_face's_outermost_heavy_atom_ang": -0.1, "binding_energy_eV": {"r²SCAN": 536.78, "HSE06": 536.78, "PBEsol": 536.84}, "shifts": [{"from": "the substrate's own line", "eV": {"r²SCAN": 0.44, "HSE06": 0.48, "PBEsol": 0.42}, "initial-state_part_in_r²SCAN_eV": 0.56, "final-state_part_in_r²SCAN_eV": -0.12}], "in_r²SCAN": {"bader_charge_without_and_with_the_hole_e": [-1.29, -0.79], "correction_for_the_hole's_images_already_included_eV": 2.31}}, {"line": "O 1s", "atom": "O9", "which_is": "surface O bonded to 2 Ga, and to Hf of the species", "atoms_like_it_with_itself": 1, "bond_lengths_ang": {"Ga": [1.89, 1.93], "species Hf": [2.1]}, "height_over_the_clean_face's_outermost_heavy_atom_ang": 0.5, "binding_energy_eV": {"r²SCAN": 537.25, "HSE06": 537.26, "PBEsol": 537.3}, "shifts": [{"from": "the substrate's own line", "eV": {"r²SCAN": 0.91, "HSE06": 0.97, "PBEsol": 0.88}, "initial-state_part_in_r²SCAN_eV": 1.08, "final-state_part_in_r²SCAN_eV": -0.17}], "in_r²SCAN": {"bader_charge_without_and_with_the_hole_e": [-1.28, -0.79], "correction_for_the_hole's_images_already_included_eV": 2.33}}, {"line": "Ga 2p3/2", "atom": "Ga10", "which_is": "surface Ga bonded to 5 O", "atoms_like_it_with_itself": 1, "bond_lengths_ang": {"O": [1.85, 1.9, 1.92, 1.97, 2.04]}, "height_over_the_clean_face's_outermost_heavy_atom_ang": -1.7, "binding_energy_eV": {"r²SCAN": 1123.5, "HSE06": 1123.63, "PBEsol": 1123.26}, "shifts": [{"from": "the substrate's own line", "eV": {"r²SCAN": 0.4, "HSE06": 0.42, "PBEsol": 0.36}, "initial-state_part_in_r²SCAN_eV": 0.45, "final-state_part_in_r²SCAN_eV": -0.05}], "in_r²SCAN": {"bader_charge_without_and_with_the_hole_e": [1.95, 2.33], "correction_for_the_hole's_images_already_included_eV": 2.17}}], "agreement_of_the_functionals": {"shifts_whose_sign_they_agree_on": 10, "shifts_whose_sign_they_disagree_on": 0, "their_mean_span": "0.05 eV, or 6% of the shifts' mean size"}, "clean_face's_top_atoms'_binding_energies_in_r²SCAN_eV": ["O bonded to 2 Ga, 0.0 Å deep: 535.48", "Ga bonded to 3 O, 0.4 Å deep: 1123.61", "O bonded to 3 Ga, 0.0 Å deep: 536.66", "Ga bonded to 4 O, 0.4 Å deep: 1123.31", "Ga bonded to 6 O, 1.5 Å deep: 1123.10", "O bonded to 4 Ga, 1.7 Å deep: 536.50", "Ga bonded to 4 O, 1.5 Å deep: 1122.93", "O bonded to 3 Ga, 1.7 Å deep: 536.18"], "structure": {"about": "In Å, with z along the outward normal. The atoms with lines are numbered, and the rest of the species and the slab's nearest atoms follow.", "cell_ang": [[11.595, 0.0, 0.0], [-2.913, 11.854, 0.0], [0.0, 0.0, 22.0]], "atoms": ["Hf1 0.00 0.00 0.00", "Cl2 1.51 -2.15 -0.24", "Cl3 -2.26 -1.38 0.41", "Cl4 0.39 -0.46 2.28", "Cl5 -0.41 2.24 0.34", "Ga6 0.24 -3.32 -1.94", "Ga7 -2.74 -0.90 -1.75", "O8 -1.00 -0.20 -1.80", "O9 1.65 0.47 -1.22", "Ga10 -0.09 -0.20 -3.46", "O -1.36 -3.98 -1.69", "O 1.68 -4.42 -1.91", "O -4.23 0.15 -1.79", "O -2.80 -2.03 -3.21", "O -1.27 -0.18 -4.89", "O 0.22 -2.10 -3.35", "Ga 1.62 2.16 -2.05", "Ga 2.97 -0.82 -1.77", "O 0.21 1.74 -3.32", "O 1.41 -0.03 -4.83", "O 2.91 1.83 -3.39", "O 1.58 -7.93 -1.79", "Ga 0.00 -0.20 -6.34", "Ga 0.14 -3.13 -4.91", "Ga -2.52 -3.98 -3.12", "O 4.60 -0.21 -1.67", "Ga -2.86 -1.11 -4.85", "Ga 1.70 1.94 -4.95", "O 0.20 -6.08 -3.53", "O 2.85 -1.99 -3.20", "Ga 1.54 -6.22 -2.21", "O -2.83 1.83 -3.48", "Ga 3.15 -3.96 -3.18", "Ga -4.16 1.97 -2.14"]}, "run_times": ["the ground state of a slab in VASP, in PBEsol and then r²SCAN and then HSE06, with its answer to a field (125 atoms): 4,492 s on 16 vCPUs (AMD EPYC).", "a core hole of a slab in VASP, in PBEsol and then r²SCAN and then HSE06, 10 runs (125 atoms): 2,198 to 2,975 s each on 16 vCPUs (AMD EPYC, Intel Xeon)."]}